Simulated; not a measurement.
{"formula": "RbNbOI4", "space_group": "C2", "property": "electric field gradients and quadrupole couplings", "method": {"name": "r²SCAN+rVV10", "program": "dft", "known_error": "In our tests on 74 crystals, 83 quadrupole couplings of various elements lay typically 10% from the measured ones, and within 25% four times in five, though small ones can be far off."}, "notes": ["The gradients are for atoms at rest. Vzz is the tensor's principal value of largest size. A coupling is the size of eQVzz/h, for the isotope's tabulated quadrupole moment Q (Stone, IAEA, INDC(NDS)-0833, 2021). A site's number counts its element's sites in the structure's order.", "Spin–orbit coupling is left out, which can move the gradients at and beside I. In our tests it moved some heavy elements' by next to nothing, and Bi's in Bi₂Se₃ by over half.", "The remaining notes are on the crystal's structure and ground state.", "With spin–orbit coupling a gap in r²SCAN+rVV10 is usually too narrow, so it needn't be nearer the real one than the gap without."], "caution": "The crystal's structure or ground state is in some doubt; see the notes after the results.", "values": {"sites": {"Rb": {"Vzz_1e21_V_per_m2": 2.5, "asymmetry": 0.33, "isotope": "87Rb", "quadrupole_coupling_size_MHz": 8.08, "highest_NQR_line_MHz": 4.11}, "Nb": {"Vzz_1e21_V_per_m2": -11.6, "asymmetry": 0.2, "isotope": "93Nb", "quadrupole_coupling_size_MHz": 90.0, "highest_NQR_line_MHz": 14.9}, "O": {"Vzz_1e21_V_per_m2": -1.99, "asymmetry": 0.22, "isotope": "17O", "quadrupole_coupling_size_MHz": 1.23, "highest_NQR_line_MHz": 0.366}, "I1": {"Vzz_1e21_V_per_m2": 30.8, "asymmetry": 0.51, "Vzz_axis": "towards a neighbouring Nb", "isotope": "127I", "quadrupole_coupling_size_MHz": 513, "highest_NQR_line_MHz": 147}, "I2": {"Vzz_1e21_V_per_m2": 33.1, "asymmetry": 0.4, "Vzz_axis": "towards a neighbouring Nb", "isotope": "127I", "quadrupole_coupling_size_MHz": 550, "highest_NQR_line_MHz": 160}}}, "structure": {"cell": {"a": 14.423, "b": 4.119, "c": 8.389, "beta": 107.33}, "sites": [["Rb", "2a", 0, 0, 0], ["Nb", "2b", 0, 0.5763, 0.5], ["O", "2b", 0, 0.0018, 0.5], ["I", "4c", 0.1417, 0.4965, 0.3405], ["I", "4c", 0.1464, 0.4985, 0.8036]], "relaxed_in": "r²SCAN+rVV10", "starting_structure": "a calculated one, made by putting other elements into a structure from the Materials Project or the Crystallography Open Database and relaxing it with the learned potential PET-OMat"}, "ground_state": {"method": "r²SCAN+rVV10", "program": "dft", "energy_above_hull_meV_per_atom": 11, "magnetic_order": "none"}, "notes_on_the_results": {"notes": ["By Löwdin's projections, I1's p orbital along the axis of Vzz holds 1.62 electrons, and the two across it 1.84 each on average; I2's p orbital along the axis of Vzz holds 1.63 electrons, and the two across it 1.86 each on average. These counts move charge from anions to cations, so they compare only between sites with like neighbours, and to about 0.03 electron. In our tests such counts followed large changes of a gradient, but not always those of about 10%.", "The remaining notes are on the crystal's structure and ground state.", "At its size, the gap in r²SCAN+rVV10 is typically 20 to 40% too narrow, by our tests, and can be under half the real one."]}, "run_times": {"this_property": ["r²SCAN+rVV10 single point with electric field gradients (7 atoms, 200 k-points): 45 s on 4 vCPUs (Intel Xeon).", "r²SCAN+rVV10 single point (7 atoms, 200 k-points): 69 s on 4 vCPUs (Intel Xeon).", "Together these used 7.6 vCPU-minutes."]}}